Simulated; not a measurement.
{"formula": "K2NaRhCl6", "space_group": "P-3m1", "property": "spin–orbit splittings at the band edges", "method": {"name": "r²SCAN with spin–orbit coupling", "program": "dft", "known_error": "In our tests on 11 semiconductors with no atom heavier than tellurium, r²SCAN's split-off energies were typically 5% under the measured ones (in Carrier and Wei, arXiv:cond-mat/0403409), while its gaps are usually too narrow, and its spin splittings have had only one test against measurement (Sakano et al., arXiv:1205.3005)."}, "notes": ["The bands, and so the gap, were made self-consistent with spin–orbit coupling, with no atom moved.", "The crystal has an inversion, which with time reversal keeps every level twofold, so no band's spins are split.", "The remaining notes are on the crystal's structure and ground state.", "In our tests on compounds of Rh, Ir, Pd, Pt or Au with oxygen or a halogen, the gap in r²SCAN+rVV10 was typically 30 to 50% narrower than HSE06's, which may itself be too wide."], "values": {"r²SCAN_gap_without_the_coupling_eV": 2.06, "r²SCAN_gap_with_the_coupling_eV": 2.04, "valence_top_at": "M", "conduction_bottom_at": "L", "valence_spin_splitting_meV": 0, "valence_spin_splitting_coefficient_α_eV_Å": 0, "conduction_spin_splitting_meV": 0, "conduction_spin_splitting_coefficient_α_eV_Å": 0}, "structure": {"cell": {"a": 6.829, "c": 6.521}, "sites": [["K", "2d", "1/3", "2/3", 0.3266], ["Na", "1a", 0, 0, 0], ["Rh", "1b", 0, 0, 0.5], ["Cl", "6i", 0.1625, 0.8375, 0.7093]], "relaxed_in": "r²SCAN+rVV10", "starting_structure": "a calculated one, made by putting other elements into a structure from the Materials Project or the Crystallography Open Database and relaxing it with the learned potential PET-OMat"}, "ground_state": {"method": "r²SCAN+rVV10", "program": "dft", "energy_above_hull_meV_per_atom": 17, "magnetic_order": "none"}, "notes_on_the_results": {"notes": ["Without the coupling, neither edge is a threefold level that lies clear of the other bands, so no split-off energy is given."]}, "run_times": {"this_property": ["r²SCAN single point, 2 runs (10 atoms): 5 s (48 k-points) and 8 s (180 k-points) on 4 vCPUs (AMD EPYC).", "r²SCAN single point with band energies, 2 runs (10 atoms, 48 k-points): 7 s (bands at 21 k-points) and 9 s (bands at 39 k-points) on 4 vCPUs (AMD EPYC).", "r²SCAN+SOC single point with band energies (10 atoms, 48 k-points, with a search for the band edges over many further k-points): 11 s on 16 vCPUs (Intel Xeon).", "Together these used 4.9 vCPU-minutes."]}}